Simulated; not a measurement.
{"material": "amorphous SiO₂/largely crystalline HfO₂ with an oxide layer of 75% Ta and 25% Y", "family": "dipole layers between amorphous silica and largely crystalline hafnia", "design": {"dopant": "Ta", "codopant": "Y", "share": 25}, "added_cations_1e14_per_cm2": {"Ta": 5.44, "Y": 1.81}, "method": "Learned potentials made this structure. NEP89 quenched the two films, and PET-MAD relaxed them, and then, with every mass set to 25 u, melted the middle of the stack at 5000 K, held it at 3200 K for 4.5 ps, cooled it to 1400 K in 9 ps and then to 100 K, and relaxed it. r²SCAN at 500 eV (PAW, Γ point, dipole correction) then relaxed it for up to 12 steps, towards 0.12 eV/Å. Atoms tagged 0 stayed where the potentials put them, and those tagged 2 moved as one body. The undoped stacks' and crystalline oxides' values were calculated beforehand in the DFT code, with the same PAW files. A threshold shift is the vacuum step of a blank, which is the same stack with a layer of HfO₂, less this stack's.", "check_against_measurements": "This method missed its check: for six elements, differences between mean shifts were 0.32 V off, where 0.25 was allowed and predicting no change gives 0.44. That supports a large change's direction, and not its size. The other quantities are unchecked. Measured with Y alone, in other stacks: −0.14 V for 0.1 nm of its oxide, and −0.22 V for 0.7 nm (Zheng et al., IEEE Transactions on Electron Devices, 2022).", "limits": "There is no silicon channel, gate metal or fixed charge, and the layer was put at the interface by hand. The potentials have no explicit long-range electrostatics. PET-MAD's energies favour large dipoles more than r²SCAN's do, so it probably exaggerates differences between layers. The slab's free faces can set its gap. The melt's height is fixed by an assumed volume for each oxide, which the added thickness mostly repeats.", "note": "This is one small glass. Its step scatters from glass to glass by 0.6 to 1.2 V, depending on the layer, so only the mean of many is a prediction. A state's shares are as the DFT code divides it among the atoms, and another division would give other shares.", "zero_of_the_shifts": "The blank only adds HfO₂ to HfO₂, which should shift nothing, yet its vacuum step lies 0.26 ± 0.05 V from that of the stack with no layer, for an unknown cause. So the zero of these shifts is unsure by about that much, and those from the blank were mostly more negative than the measured ones. This layer's mean shift is negative from the blank and positive from the stack with no layer, so the calculation doesn't show which way it moves a threshold.", "threshold_shift_of_all_cells_V": {"mean": -0.207, "standard_error": 0.069, "cells": 126, "mean_from_the_stack_with_no_layer": 0.056}, "r2SCAN": {"vacuum_step_hafnia_less_silica_eV": -1.224, "slab_gap_eV": 3.848, "highest_filled_state_shares": {"O": 0.95, "Si": 0.0, "Hf": 0.05, "Ta": 0.0, "Y": 0.0}, "lowest_empty_state_shares": {"O": 0.36, "Si": 0.0, "Hf": 0.14, "Ta": 0.49, "Y": 0.0}, "threshold_shift_V": -0.194, "largest_force_left_eV_per_angstrom": 0.113, "dopants": {"Ta": {"effective_coordination_number": 4.83, "oxygen_bond_angstrom": 1.923, "share_of_its_oxygens_on_Si": 0.19, "share_of_its_oxygens_on_Hf": 0.54}, "Y": {"effective_coordination_number": 5.5, "oxygen_bond_angstrom": 2.251, "share_of_its_oxygens_on_Si": 0.27, "share_of_its_oxygens_on_Hf": 0.36}}, "Si_O_Si_bridges": 43, "oxygens_on_one_Si": 10, "O_O_bonds": 0}, "structure_from_the_learned_potentials": {"cell_angstrom": [10.5, 10.5, 30.0], "elements": "O O O O O O Si O O O O O Si Si O O Si O O Si O O Si Si O O O Si O Si Si O O O O O Si O O O Si O O Si Si Si O Si Si Si Si Si O O Si Si O O O O O Si O O Si O O O O O O O Hf O Hf Hf O Hf Hf Hf O Hf O O O O O O O Hf Hf O Hf Hf O O O O Hf O O O Hf O O O O Hf O O O O O Hf O O O Hf Hf Hf O Hf O O O Hf Hf O O O O O O O O O O Hf Hf O O O Hf O Ta O O O Ta O O Y O O O O O O Ta O Ta Ta Ta Y O O O O O O", "tags": "11011101000011110100001111110101011001101010001011111001111110011000000121112121222212212121211121221121211211122111211112222122112212222121112211111111111111111111111111", "positions_angstrom": [[0.021, 3.481, 12.117], [2.684, 9.772, 13.411], [5.738, 10.232, 6.451], [4.095, 7.128, 13.995], [7.198, 3.893, 14.16], [4.948, 2.173, 10.041], [6.43, 6.566, 7.68], [10.228, 6.09, 11.624], [1.25, 0.537, 7.564], [0.655, 1.933, 5.444], [3.642, 8.702, 6.89], [6.142, 5.999, 9.201], [7.366, 2.405, 13.473], [5.228, 6.952, 10.159], [10.046, 1.374, 9.236], [5.252, 9.621, 12.751], [0.728, 7.141, 8.081], [2.272, 1.894, 9.583], [9.621, 7.134, 5.534], [8.644, 1.46, 8.419], [10.139, 5.967, 7.838], [3.02, 0.403, 5.772], [0.86, 6.343, 15.036], [1.435, 8.776, 13.472], [6.477, 0.202, 10.619], [10.01, 0.808, 11.849], [9.889, 8.727, 11.01], [7.515, 3.82, 15.727], [0.461, 9.756, 5.339], [6.461, 9.472, 11.659], [0.999, 1.764, 8.601], [4.7, 6.083, 11.412], [2.16, 6.698, 7.428], [1.037, 7.302, 9.636], [8.938, 2.099, 13.695], [4.944, 6.432, 6.965], [1.363, 0.512, 5.948], [7.597, 2.292, 9.396], [1.623, 7.815, 12.134], [7.773, 0.113, 8.193], [3.719, 1.132, 9.73], [8.379, 9.39, 6.022], [6.859, 2.42, 11.953], [7.14, 9.61, 7.079], [4.124, 10.233, 6.829], [3.674, 7.267, 7.6], [4.05, 1.462, 13.211], [10.28, 2.947, 6.429], [0.407, 7.476, 11.079], [9.506, 9.799, 12.175], [3.874, 0.039, 12.58], [10.356, 2.036, 12.899], [3.95, 4.248, 13.536], [0.056, 8.493, 7.485], [9.87, 8.713, 6.032], [6.482, 1.816, 10.482], [10.426, 9.384, 13.458], [1.455, 7.822, 14.752], [7.27, 5.259, 16.441], [7.911, 9.572, 12.419], [1.319, 5.399, 13.71], [9.252, 5.818, 6.482], [8.962, 2.128, 6.967], [6.152, 8.136, 10.789], [0.709, 4.922, 12.194], [9.746, 4.379, 5.838], [3.961, 7.389, 9.195], [6.796, 8.162, 7.743], [7.65, 5.815, 6.887], [4.055, 0.388, 8.322], [0.745, 3.134, 7.744], [3.558, 0.078, 10.964], [5.094, 6.699, 23.131], [3.788, 5.212, 18.476], [8.421, 7.005, 16.34], [5.321, 4.884, 17.312], [5.093, 2.815, 24.604], [6.847, 7.912, 20.265], [3.343, 4.111, 24.234], [3.497, 9.162, 20.643], [1.594, 2.816, 24.607], [6.845, 9.362, 24.232], [10.344, 0.332, 22.846], [6.843, 2.861, 22.65], [10.13, 8.387, 19.374], [5.096, 8.067, 24.602], [5.093, 0.007, 24.656], [8.908, 3.364, 16.366], [3.342, 2.86, 22.649], [10.252, 6.446, 19.855], [3.344, 9.362, 24.232], [3.398, 7.585, 19.637], [6.841, 4.111, 24.234], [8.454, 4.14, 18.394], [4.478, 4.054, 20.632], [10.055, 2.888, 18.598], [3.344, 0.333, 22.842], [10.213, 0.281, 18.739], [8.592, 6.697, 23.132], [10.347, 8.112, 22.646], [9.246, 4.588, 20.311], [8.916, 1.416, 21.038], [10.344, 9.359, 24.233], [1.35, 3.174, 16.277], [3.345, 5.584, 22.845], [9.763, 6.266, 15.104], [6.641, 5.229, 18.981], [1.593, 6.697, 23.13], [1.355, 1.424, 20.966], [9.266, 5.948, 18.041], [6.262, 0.65, 18.353], [8.594, 8.066, 24.603], [8.593, 0.008, 24.661], [6.354, 4.46, 20.81], [2.74, 2.762, 18.525], [1.337, 5.407, 18.873], [10.344, 2.859, 22.652], [0.017, 3.008, 20.552], [10.367, 10.105, 20.665], [6.81, 0.884, 20.23], [1.598, 9.424, 21.064], [5.095, 1.448, 23.131], [3.345, 8.11, 22.647], [1.593, 5.257, 24.657], [5.093, 5.257, 24.659], [3.199, 2.349, 20.368], [1.593, 1.447, 23.134], [8.595, 2.817, 24.607], [8.122, 9.697, 20.134], [5.03, 1.494, 21.032], [8.59, 5.257, 24.66], [6.842, 5.583, 22.844], [8.457, 6.901, 20.985], [6.847, 8.112, 22.646], [1.593, 8.066, 24.601], [6.846, 0.335, 22.844], [1.594, 0.007, 24.659], [3.016, 5.687, 20.262], [10.342, 4.111, 24.236], [6.943, 7.53, 15.06], [5.427, 6.494, 21.011], [5.07, 6.722, 16.702], [8.596, 1.449, 23.135], [10.341, 5.584, 22.846], [6.41, 0.875, 16.417], [6.411, 3.039, 16.701], [3.712, 8.946, 16.483], [9.597, 8.592, 16.692], [2.227, 4.371, 17.417], [8.332, 0.478, 16.852], [1.827, 3.89, 20.796], [3.015, 2.527, 14.731], [1.041, 1.843, 13.928], [7.154, 2.903, 19.721], [5.576, 9.443, 20.566], [3.309, 0.16, 19.203], [4.355, 1.259, 16.358], [3.816, 4.088, 16.253], [3.45, 5.745, 12.759], [5.989, 9.701, 15.849], [5.134, 7.966, 15.384], [3.258, 0.042, 17.283], [8.874, 9.49, 18.125], [10.357, 1.665, 16.744], [2.146, 5.045, 11.468], [6.684, 1.434, 14.572], [1.39, 6.592, 21.092], [1.651, 0.399, 16.567], [7.467, 8.086, 18.226], [1.667, 5.847, 16.297]]}, "structure_after_r2SCAN": {"cell_angstrom": [10.5, 10.5, 30.0], "elements": "O O O O O O Si O O O O O Si Si O O Si O O Si O O Si Si O O O Si O Si Si O O O O O Si O O O Si O O Si Si Si O Si Si Si Si Si O O Si Si O O O O O Si O O Si O O O O O O O Hf O Hf Hf O Hf Hf Hf O Hf O O O O O O O Hf Hf O Hf Hf O O O O Hf O O O Hf O O O O Hf O O O O O Hf O O O Hf Hf Hf O Hf O O O Hf Hf O O O O O O O O O O Hf Hf O O O Hf O Ta O O O Ta O O Y O O O O O O Ta O Ta Ta Ta Y O O O O O O", "tags": "11011101000011110100001111110101011001101010001011111001111110011000000121112121222212212121211121221121211211122111211112222122112212222121112211111111111111111111111111", "positions_angstrom": [[-0.513, 3.609, 11.964], [2.531, 9.714, 13.428], [5.738, 10.232, 6.451], [3.61, 7.098, 13.892], [6.798, 3.826, 14.098], [4.92, 2.134, 10.051], [6.43, 6.566, 7.68], [9.917, 6.217, 11.468], [1.25, 0.537, 7.564], [0.655, 1.933, 5.444], [3.642, 8.702, 6.89], [6.142, 5.999, 9.201], [7.172, 2.339, 13.507], [5.166, 6.874, 10.175], [10.048, 1.376, 9.228], [5.078, 9.589, 12.723], [0.728, 7.141, 8.081], [2.266, 1.915, 9.571], [9.621, 7.134, 5.534], [8.644, 1.46, 8.419], [10.139, 5.967, 7.838], [3.02, 0.403, 5.772], [0.355, 6.35, 14.923], [1.209, 8.797, 13.441], [6.39, 0.108, 10.588], [9.503, 0.922, 11.725], [9.731, 8.847, 10.905], [6.878, 3.75, 15.694], [0.461, 9.756, 5.339], [6.311, 9.411, 11.674], [0.999, 1.764, 8.601], [4.49, 5.99, 11.353], [2.16, 6.698, 7.428], [0.983, 7.364, 9.634], [8.767, 2.15, 13.794], [4.944, 6.432, 6.965], [1.363, 0.512, 5.948], [7.573, 2.244, 9.413], [1.386, 7.823, 12.114], [7.773, 0.113, 8.193], [3.685, 1.114, 9.733], [8.379, 9.39, 6.022], [6.784, 2.29, 11.96], [7.14, 9.61, 7.079], [4.124, 10.233, 6.829], [3.674, 7.267, 7.6], [3.887, 1.423, 13.267], [10.28, 2.947, 6.429], [0.203, 7.565, 11.001], [9.279, 9.866, 12.094], [3.715, 0.019, 12.589], [10.009, 2.139, 12.719], [3.548, 4.246, 13.452], [0.056, 8.493, 7.485], [9.87, 8.713, 6.032], [6.446, 1.73, 10.472], [10.295, 9.578, 13.326], [0.997, 7.826, 14.696], [6.6, 5.2, 16.363], [7.742, 9.479, 12.456], [0.84, 5.425, 13.608], [9.252, 5.818, 6.482], [8.962, 2.128, 6.967], [6.051, 8.037, 10.862], [0.296, 4.989, 12.081], [9.746, 4.379, 5.838], [3.961, 7.389, 9.195], [6.796, 8.162, 7.743], [7.65, 5.815, 6.887], [4.055, 0.388, 8.322], [0.745, 3.134, 7.744], [3.435, 0.077, 10.966], [4.35, 6.574, 23.078], [3.098, 5.088, 18.411], [7.872, 6.88, 16.264], [4.643, 4.849, 17.245], [4.349, 2.69, 24.552], [6.128, 7.789, 20.19], [2.599, 3.986, 24.182], [2.764, 9.048, 20.589], [0.85, 2.691, 24.554], [6.101, 9.237, 24.179], [9.6, 0.207, 22.793], [6.099, 2.736, 22.597], [9.422, 8.269, 19.357], [4.352, 7.942, 24.549], [4.349, -0.118, 24.604], [8.222, 3.267, 16.417], [2.598, 2.735, 22.597], [9.544, 6.332, 19.797], [2.6, 9.237, 24.179], [2.652, 7.467, 19.6], [6.097, 3.986, 24.182], [7.749, 4.024, 18.392], [3.748, 3.916, 20.566], [9.353, 2.761, 18.593], [2.6, 0.208, 22.79], [9.539, 0.153, 18.72], [7.848, 6.572, 23.08], [9.603, 7.987, 22.593], [8.548, 4.485, 20.273], [8.168, 1.298, 20.989], [9.6, 9.234, 24.18], [0.676, 3.078, 16.157], [2.601, 5.459, 22.792], [9.246, 6.292, 14.982], [5.939, 5.126, 18.933], [0.849, 6.572, 23.077], [0.614, 1.295, 20.914], [8.579, 5.832, 17.981], [5.571, 0.554, 18.284], [7.85, 7.941, 24.55], [7.849, -0.117, 24.608], [5.61, 4.347, 20.764], [2.078, 2.606, 18.407], [0.634, 5.274, 18.776], [9.601, 2.734, 22.6], [-0.699, 2.894, 20.529], [9.663, 9.985, 20.633], [6.084, 0.762, 20.179], [0.876, 9.294, 21.066], [4.351, 1.323, 23.079], [2.601, 7.986, 22.595], [0.849, 5.132, 24.605], [4.349, 5.132, 24.606], [2.476, 2.202, 20.276], [0.85, 1.322, 23.081], [7.851, 2.692, 24.554], [7.393, 9.57, 20.091], [4.304, 1.365, 20.975], [7.846, 5.132, 24.608], [6.098, 5.458, 22.792], [7.722, 6.773, 20.924], [6.103, 7.987, 22.594], [0.849, 7.941, 24.548], [6.102, 0.21, 22.791], [0.851, -0.118, 24.607], [2.299, 5.558, 20.185], [9.599, 3.986, 24.183], [6.342, 7.469, 15.064], [4.692, 6.355, 20.952], [4.391, 6.688, 16.663], [7.852, 1.324, 23.082], [9.597, 5.459, 22.794], [5.802, 0.831, 16.355], [5.705, 2.981, 16.582], [3.145, 8.958, 16.496], [8.95, 8.505, 16.669], [1.544, 4.27, 17.306], [7.685, 0.382, 16.886], [1.121, 3.742, 20.694], [2.596, 2.498, 14.591], [0.899, 1.938, 13.417], [6.427, 2.798, 19.67], [4.851, 9.308, 20.504], [2.586, 0.075, 19.185], [3.761, 1.202, 16.283], [3.161, 4.036, 16.17], [3.113, 5.718, 12.605], [5.383, 9.691, 15.704], [4.546, 7.936, 15.35], [2.613, 0.045, 17.248], [8.174, 9.366, 18.1], [9.708, 1.563, 16.797], [1.759, 5.031, 11.382], [6.47, 1.373, 14.594], [0.657, 6.435, 21.033], [1.02, 0.332, 16.464], [6.772, 7.977, 18.168], [1.063, 5.794, 16.223]]}, "run_times": ["melt and quench of 2 cells with the learned potential PET-MAD, 64 runs (170 atoms): 2,291 to 6,774 s each on 4 vCPUs (AMD EPYC, Intel Xeon).", "r²SCAN relaxation, 128 runs (170 atoms): 118 to 1,296 s each on 16 vCPUs (AMD EPYC, Intel Xeon).", "HSE06 single point, 4 runs (170 atoms): 442 to 1,157 s each on 16 vCPUs (AMD EPYC)."]}